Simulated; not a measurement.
{"formula": "CaAu5Al2", "space_group": "Immm", "property": "relaxed structure and formation energy", "method": {"name": "r²SCAN", "program": "dft", "known_error": "On alloys and other crystals with few anions or none in our tests, it missed measured formation enthalpies by 0.05 eV per atom and volumes by 1.5% on average. Its competing phases and elements may have used any of our builds. Put on one zero, their energies agreed within 0.13 meV per atom in nine of ten, but about one magnetic run in fifty ended in another state."}, "notes": ["The values with spin–orbit coupling rest on a further run, with no atom moved. All the others leave it out.", "The hull is built from a list of measured and predicted phases of these elements, in the same method. Most of those were relaxed by a learned potential and then loosely by DFT, which in a few left the potential's cell as it was.", "In our tests the cohesive energies of 22 transition metals missed by 0.4 eV per atom on average, and a compound carries its elements' errors in proportion.", "The states at the Fermi level are averaged over about 0.1 eV.", "A label such as Au1 counts that element's sites, in the structure's order.", "The formation energy is relative to fcc Ca, fcc Au and fcc Al.", "Our list of phases has no other structure of this formula, so none was compared."], "structure": {"cell": {"a": 4.111, "b": 6.901, "c": 11.083}, "sites": [["Ca", "2a", 0, 0, 0], ["Au", "2d", 0.5, 0, 0.5], ["Au", "8l", 0, 0.211, 0.3642], ["Al", "4j", 0.5, 0, 0.2665]], "relaxed_in": "r²SCAN", "before_relaxation": {"source": "a calculated one from the Alexandria database", "space_group": "Immm", "cell": {"a": 4.199, "b": 6.825, "c": 11.302}, "sites": [["Ca", "2a", 0, 0, 0], ["Au", "2d", 0.5, 0, 0.5], ["Au", "8l", 0, 0.2133, 0.3647], ["Al", "4j", 0.5, 0, 0.2707]]}}, "values": {"formation_energy_eV_per_atom": -0.488, "energy_above_hull_meV_per_atom": 86, "cohesive_energy_eV_per_atom": 3.79, "band_gap_eV": 0.0, "states_at_fermi_level_per_eV_per_atom": 0.31, "unenhanced_sommerfeld_coefficient_mJ_per_K2_per_mol_of_atoms": 0.73, "density_g_per_cm3": 11.4, "volume_Å3_per_atom": 19.65, "magnetic_order": "none", "formation_energy_with_spin_orbit_eV_per_atom": -0.498, "band_gap_with_spin_orbit_eV": 0.0, "states_at_fermi_level_with_spin_orbit_per_eV_per_atom": 0.32, "dimensions_of_bonding": 3, "is_polar": false, "nearest_neighbours_Å": {"Au–Al": 2.47, "Ca–Au": 3.24}, "neighbours": {"Ca": "10 Au (8 at 3.24 and 2 at 3.45 Å) and 4 Al at 3.60 Å", "Au1": "2 Al at 2.59 Å (180° apart), 8 Au at 2.93 Å and 2 Ca at 3.45 Å [cuboctahedron]", "Au2": "3 Al (1 at 2.47 and 2 at 2.74 Å), 4 Au (1 at 2.91, 2 at 2.93 and 1 at 3.01 Å) and 2 Ca at 3.24 Å", "Al": "7 Au (2 at 2.47, 1 at 2.59 and 4 at 2.74 Å) and 2 Ca at 3.60 Å"}, "lowest_mixture_of_other_formulas": [{"formula": "Ca2Au9Al3", "space_group": "C2/c", "share_of_atoms": 0.875, "formation_energy_eV_per_atom": -0.598, "structure_is_from": "Alexandria"}, {"formula": "Au7Al4", "space_group": "P2_1/m", "share_of_atoms": 0.069, "formation_energy_eV_per_atom": -0.349, "structure_is_from": "our own calculations"}, {"formula": "AuAl2", "space_group": "Fm-3m", "share_of_atoms": 0.056, "formation_energy_eV_per_atom": -0.483, "structure_is_from": "the Materials Project"}], "energy_above_that_mixture_meV_per_atom": 86}, "notes_on_the_results": {"notes": ["DFT reaches this structure both by itself and after a learned potential has taken the relaxation's first steps. No distortion of lower symmetry was looked for, except any that an order of spins or orbitals brings, so the crystal may be unstable against one.", "No lower state came from starting with parallel spins."]}, "run_times": {"relaxation_and_ground_state": ["The learned potential PET-MAD, first guess at the structure, which DFT may not use (8 atoms): 13 s on 4 vCPUs (Intel Xeon).", "r²SCAN single point, 6 runs (8 atoms): from 8 s (288 k-points, light settings) to 16 s (576 k-points) on 4 vCPUs (AMD EPYC), summing to 68 s.", "r²SCAN relaxation, 2 runs (8 atoms): 6 s (288 k-points, 6 steps) and 12 s (576 k-points, 5 steps) on 16 vCPUs (AMD EPYC).", "r²SCAN relaxation (8 atoms, 96 k-points, 5 steps): 11 s on 4 vCPUs (AMD EPYC).", "r²SCAN single point with band energies (8 atoms, 300 k-points, bands at 233 k-points): 16 s on 16 vCPUs (AMD EPYC).", "r²SCAN single point with density of states (8 atoms, 135 k-points, 1,080-point k-mesh for the density of states): 7 s on 16 vCPUs (AMD EPYC).", "r²SCAN+SOC single point with density of states (8 atoms, 135 k-points, 1,080-point k-mesh for the density of states): 20 s on 16 vCPUs (AMD EPYC).", "Together these used 22 vCPU-minutes."]}}